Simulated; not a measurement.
{"formula": "Sr3MgGa", "space_group": "Cmcm", "property": "Bader charges", "method": {"name": "r²SCAN, with Bader's analysis of the density", "program": "our DFT code", "known_error": "In our tests on over 100 crystals, our DFT code's and VASP's mean charges of an element differed by 0.01 e in the median, and by about 0.3 e at most, in perchlorates, where our DFT code's match a calculation with all the electrons."}, "notes": ["Sites are numbered by element in the order of the structure's list, and are given only where an element's atoms differ by 0.05 e or more.", "A Bader charge is not an oxidation state: in a salt it's usually smaller, and in an alloy it also counts how the atoms share the space.", "Our own script averages the atoms' charges, and gives any maximum of the density on a bond between two like atoms of a non-metal or metalloid to those atoms.", "Electrons between the atoms, as in an electride, count as an atom's unless the density has a maximum there."], "values": {"mean_charges_e": {"Sr": 1.08, "Mg": -1.16, "Ga": -2.06}, "charges_of_unlike_sites_e": {"Sr1": 1.0, "Sr2": 1.19, "Sr3": 1.03}, "mean_basin_volumes_Å3": {"Sr": 27.8, "Mg": 47.5, "Ga": 53.1}}, "structure": {"cell": {"a": 5.731, "b": 22.403, "c": 5.727}, "sites": [["Sr", "4c", 0, 0.0755, 0.25], ["Sr", "4c", 0, 0.2498, 0.25], ["Sr", "4c", 0, 0.4247, 0.25], ["Mg", "4c", 0, 0.6627, 0.25], ["Ga", "4c", 0, 0.839, 0.25]], "relaxed_in": "r²SCAN", "starting_structure": "a calculated one from the Alexandria database"}, "ground_state": {"method": "r²SCAN", "program": "our DFT code", "energy_above_hull_meV_per_atom": 65, "magnetic_order": "none"}, "run_times": {"this_property": ["Our DFT code, r²SCAN single point with Bader charges (10 atoms, 280 k-points): 22 s on 4 vCPUs (AMD EPYC)."]}}